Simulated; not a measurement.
{"formula": "Tl2NiBr5", "space_group": "I4mm", "property": "magnetocrystalline anisotropy and orbital moments", "method": {"name": "r²SCAN with spin–orbit coupling, by second variation with a local stand-in for r²SCAN's exchange–correlation kernel in the spins' response", "program": "dft", "known_error": "Our tests hardly cover such a crystal, and so don't give its error."}, "notes": ["Orbital moments are means over a site's atoms, within atomic spheres, in second variation, and positive where parallel to the atom's spin.", "With so heavy an element, second variation can be a third off a self-consistent result.", "The finest k-mesh has 600 points, with 140 empty bands and a smearing of 0.05 eV.", "The anisotropy is for 0 K, and includes the dipolar energy. We haven't tested the orbital moments against measurements.", "An element's sites are numbered as they come in the structure.", "The remaining notes are on the crystal's structure and ground state.", "In our tests on five chlorides and bromides, the gap in r²SCAN with a U was up to 1.5 eV too narrow.", "r²SCAN+U+rVV10 can choose the wrong magnetic order, or give one to a crystal that really has none."], "caution": "Some of these results are doubtful; see the notes after them.", "values": {"anisotropy_constant_MJ_per_m3": 0.14, "anisotropy_energy_meV_per_magnetic_atom": 0.21, "easy_axis": "c", "direction_is_clear_of_the_known_error": null, "orbital_moments_μB": {"spins along c": {"Ni": 0.035, "Br1": -0.016, "Br2": 0.006}, "spins along a": {"Ni": 0.054, "Br1": 0.004, "Br2": 0.004}}}, "structure": {"cell": {"a": 7.542, "c": 8.721}, "sites": [["Tl", "4b", 0, 0.5, 0], ["Ni", "2a", 0, 0, 0.2177], ["Br", "2a", 0, 0, 0.9392], ["Br", "8c", 0.2235, 0.2235, 0.2568]], "relaxed_in": "r²SCAN+U+rVV10 (U = 2.4 eV on Ni)", "starting_structure": "a calculated one from the Alexandria database"}, "ground_state": {"method": "r²SCAN+U+rVV10", "program": "dft", "energy_above_hull_meV_per_atom": 136, "magnetic_order": "ferromagnetic"}, "notes_on_the_results": {"notes": ["These values may be far off, even in sign, since it is an insulator whose Ni has 4 of one spin's d orbitals, and 3 of the other's, over 80% full.", "Spin–orbit coupling is added to the collinear state by second variation. In r²SCAN the spin moments within atomic spheres are Ni 0.98, Br1 0.05 μB. This calculation leaves out the U, so its moments and gap differ from the ground state's. Without spin–orbit coupling, and on a rough k-mesh, the gap is about 0.5 eV.", "The easy axis comes out as c. Spins at right angles to it, along a, cost 0.212 meV per magnetic atom more, so K = 0.137 MJ/m³, to within about 0.056 from the k-points and their smearing. In our tests on insulators semilocal functionals have missed by as much as this K, so which direction is easiest is in some doubt.", "In meV per magnetic atom, the energy along a less that along c is made of +0.211 from spin–orbit coupling in second variation and +0.001 from the dipolar fields of every atom's moment, an anion's too (without a sample's shape). Half the change in each element's spin–orbit energy is Tl +0.004, Ni +0.372, Br −0.142. That splits what two elements cause together equally between them, and would add up to the first part if second order were exact."]}, "run_times": {"this_property": ["r²SCAN single point with force-theorem magnetic anisotropy, 2 runs (8 atoms, 75 k-points, spin-polarised): 1.7 to 2.9 min each on 4 vCPUs (Intel Xeon).", "r²SCAN single point with force-theorem magnetic anisotropy, 2 runs (8 atoms, 75 k-points, 600-point k-mesh for the non-self-consistent bands, spin-polarised): 1.9 min each on 16 vCPUs (Intel Xeon).", "pymatgen, Ewald sums of magnetic dipoles: 1 s on 4 vCPUs (Intel Xeon).", "Together these used 80 vCPU-minutes."]}}